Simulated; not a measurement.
{"formula": "Sc6P2Te3Se", "space_group": "C2/m", "property": "relaxed structure and formation energy", "method": {"name": "r²SCAN", "program": "dft", "known_error": "On compounds other than oxides and halides in our tests, it missed measured formation enthalpies by 0.06 eV per atom and volumes by 1.6% on average. Its competing phases and elements may have used any of our builds. Put on one zero, their energies agreed within 0.13 meV per atom in nine of ten, but about one magnetic run in fifty ended in another state."}, "notes": ["A learned potential took the relaxation's first steps, and DFT finished it. No distortion of lower symmetry was looked for, except any that an order of spins or orbitals brings, so the crystal may be unstable against one.", "The values with spin–orbit coupling rest on a further run, with no atom moved. All the others leave it out.", "The hull is built from a list of measured and predicted phases of these elements, in the same method. Most of those were relaxed by a learned potential and then loosely by DFT, which in a few left the potential's cell as it was.", "In our tests the cohesive energies of 22 transition metals missed by 0.4 eV per atom on average, and a compound carries its elements' errors in proportion.", "The states at the Fermi level are averaged over about 0.1 eV.", "A label such as Sc1 counts that element's sites, in the structure's order.", "Our list of phases has no other structure of this formula, so none was compared."], "structure": {"cell": {"a": 17.48, "b": 3.93, "c": 8.049, "beta": 105.03}, "sites": [["Sc", "4i", 0.1659, 0, 0.6215], ["Sc", "4i", 0.1779, 0, 0.0597], ["Sc", "4i", 0.484, 0, 0.2579], ["P", "4i", 0.3321, 0, 0.1641], ["Te", "2a", 0, 0, 0], ["Te", "4i", 0.3372, 0, 0.6645], ["Se", "2c", 0, 0, 0.5]], "relaxed_in": "r²SCAN", "before_relaxation": {"source": "a calculated one from the Alexandria database", "space_group": "C2/m", "cell": {"a": 17.507, "b": 3.927, "c": 8.061, "beta": 105.17}, "sites": [["Sc", "4i", 0.1663, 0, 0.6222], ["Sc", "4i", 0.1777, 0, 0.0594], ["Sc", "4i", 0.4835, 0, 0.2579], ["P", "4i", 0.3317, 0, 0.1637], ["Te", "2a", 0, 0, 0], ["Te", "4i", 0.3376, 0, 0.6649], ["Se", "2c", 0, 0, 0.5]]}}, "values": {"formation_energy_eV_per_atom": -1.587, "energy_above_hull_meV_per_atom": 27, "cohesive_energy_eV_per_atom": 4.94, "band_gap_eV": 0.0, "states_at_fermi_level_per_eV_per_atom": 0.4, "unenhanced_sommerfeld_coefficient_mJ_per_K2_per_mol_of_atoms": 0.94, "density_g_per_cm3": 4.94, "volume_Å3_per_atom": 22.25, "magnetic_order": "none", "formation_energy_with_spin_orbit_eV_per_atom": -1.582, "band_gap_with_spin_orbit_eV": 0.0, "states_at_fermi_level_with_spin_orbit_per_eV_per_atom": 0.4, "dimensions_of_bonding": 3, "is_polar": false, "nearest_neighbours_Å": {"Sc–P": 2.57, "Sc–Se": 2.73, "Sc–Te": 2.92}, "neighbours": {"Sc1": "2 P at 2.61 Å, 1 Se at 2.81 Å, 3 Te (1 at 2.92 and 2 at 3.02 Å) and 3 Sc (1 at 3.48 and 2 at 3.60 Å) [ScP₂SeTe₃ octahedron, angles 81 to 98°]", "Sc2": "3 P (1 at 2.61 and 2 at 2.64 Å), 3 Te (1 at 3.02 and 2 at 3.03 Å) and 3 Sc (1 at 3.48 and 2 at 3.52 Å) [ScP₃Te₃ octahedron, angles 80 to 96°]", "Sc3": "1 P at 2.57 Å, 2 Se at 2.73 Å, 3 Te (2 at 2.92 and 1 at 3.02 Å) and 2 Sc at 3.60 Å [ScPSe₂Te₃ octahedron, angles 82 to 97°]", "P": "6 Sc (1 at 2.57, 3 at 2.61 and 2 at 2.64 Å)", "Te1": "6 Sc (4 at 2.92 and 2 at 3.02 Å)", "Te2": "6 Sc (1 at 2.92, 3 at 3.02 and 2 at 3.03 Å)", "Se": "6 Sc (4 at 2.73 and 2 at 2.81 Å)"}, "lowest_mixture_of_other_formulas": [{"formula": "Sc2PTe", "space_group": "P6_3/mmc", "share_of_atoms": 0.667, "formation_energy_eV_per_atom": -1.615, "structure_is_by_analogy": true}, {"formula": "Sc2TeSe", "space_group": "P6_3/mmc", "share_of_atoms": 0.333, "formation_energy_eV_per_atom": -1.611, "structure_is_by_analogy": true}], "energy_above_that_mixture_meV_per_atom": 27}, "notes_on_the_results": {"notes": ["Through its 2 P, 3 Te and 1 Se, Sc1 shares edges with 12 Sc, and corners with 6 Sc (Sc–P/Se/Te–Sc 174 to 180°). Through its 3 P and 3 Te, Sc2 shares edges with 12 Sc, and corners with 6 Sc (Sc–P/Te–Sc 174 to 180°). Through its 1 P, 3 Te and 2 Se, Sc3 shares edges with 12 Sc, and corners with 6 Sc (Sc–P/Se/Te–Sc 175 to 180°).", "The formation energy is relative to hcp Sc (ferromagnetic in r²SCAN, unlike the real metal; the moments lower that metal by about 40 meV per Sc atom), black P (measured enthalpies usually start from red P or else from white P, which lies higher), trigonal Te and trigonal Se.", "No lower state came from starting with parallel spins."]}, "run_times": {"relaxation_and_ground_state": ["The learned potential PET-MAD, first guess at the structure, which DFT may not use (12 atoms): 14 s on 4 vCPUs (AMD EPYC).", "r²SCAN single point, 2 runs (12 atoms): 16 s (135 k-points, light settings) and 17 s (36 k-points, spin-polarised) on 4 vCPUs (AMD EPYC).", "r²SCAN single point, 3 runs (12 atoms): from 9 s (135 k-points, spin-polarised, light settings) to 19 s (405 k-points) on 16 vCPUs (AMD EPYC), summing to 38 s.", "r²SCAN relaxation (12 atoms, 160 k-points, 5 steps): 13 s on 16 vCPUs (AMD EPYC).", "r²SCAN single point with band energies (12 atoms, 200 k-points, bands at 239 k-points): 18 s on 16 vCPUs (Intel Xeon).", "r²SCAN single point with density of states (12 atoms, 80 k-points, 640-point k-mesh for the density of states): 14 s on 16 vCPUs (AMD EPYC).", "r²SCAN+SOC single point with density of states (12 atoms, 80 k-points, 640-point k-mesh for the density of states): 42 s on 16 vCPUs (AMD EPYC).", "Together these used 36 vCPU-minutes."]}}